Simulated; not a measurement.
{"formula": "Zr2ON2", "space_group": "P1", "property": "relaxed structure and formation energy", "method": {"name": "r²SCAN", "program": "dft", "known_error": "On compounds other than oxides and halides in our tests, it missed measured formation enthalpies by 0.06 eV per atom and volumes by 1.6% on average. Its competing phases and elements may have used any of our builds. Put on one zero, their energies agreed within 0.13 meV per atom in nine of ten, but about one magnetic run in fifty ended in another state."}, "notes": ["A learned potential took the relaxation's first steps, and DFT finished it. No distortion of lower symmetry was looked for, except any that an order of spins or orbitals brings, so the crystal may be unstable against one.", "The hull is built from a list of measured and predicted phases of these elements, in the same method. Most of those were relaxed by a learned potential and then loosely by DFT, which in a few left the potential's cell as it was.", "In our tests the cohesive energies of 22 transition metals missed by 0.4 eV per atom on average, and a compound carries its elements' errors in proportion.", "A label such as Zr1 counts that element's sites, in the structure's order.", "The formation energy is relative to ω-Zr (lower in r²SCAN than its usual form), O₂ molecules and N₂ molecules.", "The gap in r²SCAN is typically 20 to 30% too narrow, by our tests."], "values": {"formation_energy_eV_per_atom": -2.4, "energy_above_hull_meV_per_atom": 0, "cohesive_energy_eV_per_atom": 7.16, "band_gap_eV": 2.15, "gap_is_direct": false, "least_direct_gap_eV": 2.23, "density_g_per_cm3": 5.76, "volume_Å3_per_atom": 13.05, "magnetic_order": "none", "dimensions_of_bonding": 3, "is_polar": true, "nearest_neighbours_Å": {"Zr–N": 2.1, "Zr–O": 2.12}, "neighbours": {"Zr1, Zr2, Zr3, Zr6, Zr7 and Zr10": "4 N at 2.10 to 2.24 Å and 2 O at 2.20 to 2.29 Å", "Zr4 and Zr9": "4 N at 2.14 to 2.23 Å and 2 O at 2.15 to 2.22 Å", "Zr5, Zr15 and Zr16": "3 N at 2.10 to 2.26 Å and 3 O at 2.12 to 2.24 Å", "Zr8, Zr12 and Zr13": "5 N at 2.13 to 2.30 Å and 1 O at 2.20 to 2.25 Å", "Zr11": "4 N at 2.10 to 2.17 Å and 2 O at 2.34 and 2.35 Å", "Zr14": "2 O at 2.13 and 2.21 Å and 4 N at 2.15 to 2.23 Å", "O1, O2, O3, O4, O5, O7 and O8": "4 Zr at 2.13 to 2.34 Å", "O6": "4 Zr at 2.12 to 2.35 Å", "N1, N2, N3, N4, N5, N9, N10, N11, N14, N15 and N16": "4 Zr at 2.10 to 2.30 Å", "N6, N7, N8, N12 and N13": "4 Zr at 2.10 to 2.24 Å"}, "shortest_distances_of_other_pairs_Å": {"Zr–Zr": 3.23}, "lowest_mixture_of_other_formulas": [{"formula": "Zr3O3N2", "space_group": "Cm", "share_of_atoms": 0.533, "formation_energy_eV_per_atom": -2.903, "structure_is_from": "the Materials Project"}, {"formula": "Zr3N4", "space_group": "Pnma", "share_of_atoms": 0.467, "formation_energy_eV_per_atom": -1.806, "structure_is_from": "the Materials Project"}], "energy_above_that_mixture_meV_per_atom": -9}, "structure": {"cell": {"a": 8.774, "b": 8.785, "c": 8.788, "alpha": 109.33, "beta": 109.42, "gamma": 109.57}, "sites": [["Zr", "1a", 0, 0, 0], ["Zr", "1a", 0.0009, 0.4996, 0.4982], ["Zr", "1a", 0.0325, 0.7921, 0.2606], ["Zr", "1a", 0.2162, 0.76, 0.9713], ["Zr", "1a", 0.2452, 0.0415, 0.788], ["Zr", "1a", 0.2608, 0.5471, 0.3044], ["Zr", "1a", 0.2993, 0.2659, 0.5469], ["Zr", "1a", 0.4742, 0.7239, 0.7616], ["Zr", "1a", 0.4998, 0.0092, 0.5067], ["Zr", "1a", 0.512, 0.5285, 0.0211], ["Zr", "1a", 0.5283, 0.2897, 0.2566], ["Zr", "1a", 0.7173, 0.7691, 0.475], ["Zr", "1a", 0.7475, 0.977, 0.2198], ["Zr", "1a", 0.7566, 0.4806, 0.7247], ["Zr", "1a", 0.7872, 0.2608, 0.0491], ["Zr", "1a", 0.9647, 0.2255, 0.7516], ["O", "1a", 0.0393, 0.0607, 0.2806], ["O", "1a", 0.0423, 0.2836, 0.036], ["O", "1a", 0.2314, 0.2816, 0.7739], ["O", "1a", 0.2388, 0.7825, 0.7346], ["O", "1a", 0.2801, 0.7779, 0.2372], ["O", "1a", 0.5365, 0.2708, 0.9872], ["O", "1a", 0.729, 0.249, 0.7816], ["O", "1a", 0.7798, 0.5627, 0.5269], ["N", "1a", 0.014, 0.4763, 0.7462], ["N", "1a", 0.2266, 0.4616, 0.4955], ["N", "1a", 0.2618, 0.9985, 0.5411], ["N", "1a", 0.2769, 0.0429, 0.0489], ["N", "1a", 0.4545, 0.4933, 0.2327], ["N", "1a", 0.4671, 0.7499, 0.0211], ["N", "1a", 0.4954, 0.2425, 0.4667], ["N", "1a", 0.5096, 0.7846, 0.5502], ["N", "1a", 0.5469, 0.5211, 0.783], ["N", "1a", 0.7339, 0.9814, 0.9652], ["N", "1a", 0.7437, 0.0292, 0.4793], ["N", "1a", 0.7612, 0.2437, 0.2797], ["N", "1a", 0.7753, 0.7426, 0.2476], ["N", "1a", 0.9587, 0.7411, 0.9785], ["N", "1a", 0.9716, 0.966, 0.7366], ["N", "1a", 0.9947, 0.5443, 0.2676]], "relaxed_in": "r²SCAN", "before_relaxation": {"source": "a calculated one from the Materials Project", "space_group": "P1", "cell": {"a": 8.778, "b": 8.79, "c": 8.792, "alpha": 109.33, "beta": 109.43, "gamma": 109.57}, "sites": [["Zr", "1a", 0, 0, 0], ["Zr", "1a", 0.0011, 0.4995, 0.4984], ["Zr", "1a", 0.0325, 0.7921, 0.2606], ["Zr", "1a", 0.2162, 0.76, 0.9714], ["Zr", "1a", 0.2453, 0.0415, 0.7881], ["Zr", "1a", 0.2609, 0.5471, 0.3044], ["Zr", "1a", 0.2993, 0.2657, 0.5467], ["Zr", "1a", 0.4742, 0.7238, 0.7617], ["Zr", "1a", 0.4999, 0.0091, 0.5068], ["Zr", "1a", 0.5119, 0.5283, 0.0209], ["Zr", "1a", 0.5284, 0.2897, 0.2567], ["Zr", "1a", 0.7173, 0.7689, 0.4749], ["Zr", "1a", 0.7475, 0.9769, 0.2198], ["Zr", "1a", 0.7567, 0.4804, 0.7248], ["Zr", "1a", 0.7873, 0.2608, 0.0491], ["Zr", "1a", 0.9647, 0.2254, 0.7516], ["O", "1a", 0.0394, 0.0606, 0.2807], ["O", "1a", 0.0423, 0.2835, 0.0361], ["O", "1a", 0.2315, 0.2816, 0.7739], ["O", "1a", 0.2388, 0.7825, 0.7348], ["O", "1a", 0.2801, 0.7778, 0.2372], ["O", "1a", 0.5366, 0.2707, 0.9875], ["O", "1a", 0.7292, 0.2489, 0.7817], ["O", "1a", 0.7798, 0.5626, 0.5268], ["N", "1a", 0.014, 0.4763, 0.7463], ["N", "1a", 0.2267, 0.4616, 0.4956], ["N", "1a", 0.262, 0.9985, 0.5411], ["N", "1a", 0.2769, 0.0429, 0.0491], ["N", "1a", 0.4546, 0.4933, 0.2328], ["N", "1a", 0.467, 0.7498, 0.021], ["N", "1a", 0.4955, 0.2424, 0.4668], ["N", "1a", 0.5097, 0.7845, 0.5503], ["N", "1a", 0.547, 0.5209, 0.7829], ["N", "1a", 0.7339, 0.9813, 0.9652], ["N", "1a", 0.7438, 0.0291, 0.4793], ["N", "1a", 0.7614, 0.2437, 0.2798], ["N", "1a", 0.7753, 0.7425, 0.2475], ["N", "1a", 0.9587, 0.741, 0.9785], ["N", "1a", 0.9717, 0.9659, 0.7365], ["N", "1a", 0.9948, 0.5443, 0.2678]]}}, "notes_on_the_results": {"notes": ["Through its 1 to 3 O and 3 to 5 N, each Zr shares edges with 6 Zr, and corners with 6 Zr (Zr–N/O–Zr 120 to 129°).", "Another structure of this formula, one from the Materials Project in space group P1 too, lies 4 meV per atom below the crystal, which counts as a tie, and has nearly the same volume.", "No moments survive from a start with parallel spins.", "The band gap is indirect, from the zone-boundary point k = (−0.5, 0.5, 0.5) to Γ. The least direct gap lies at Γ. Here k is in the reciprocal axes of the conventional cell."]}, "run_times": {"relaxation_and_ground_state": ["The learned potential PET-MAD, first guess at the structure, which DFT may not use (40 atoms): 18 s on 4 vCPUs (Intel Xeon).", "r²SCAN single point, 2 runs (40 atoms): 25 s (3×3×3 k-mesh, spin-polarised) and 59 s (96 k-points) on 16 vCPUs (Intel Xeon).", "r²SCAN relaxation (40 atoms, 3×3×3 k-mesh, 6 steps): 44 s on 16 vCPUs (Intel Xeon).", "r²SCAN single point with band energies, 3 runs (40 atoms, 3×3×3 k-mesh): from 26 s (bands at 15 k-points) to 2.3 min (bands at 120 k-points) on 16 vCPUs (Intel Xeon), summing to 3.8 min.", "Together these used 96 vCPU-minutes."]}}